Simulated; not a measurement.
{"formula": "AgNbO3", "space_group": "Pbcm", "property": "the band gap in LAK, TASK, mTASK or HLE17, semilocal stand-ins for a hybrid", "method": {"name": "a meta-GGA made for gaps, starting from the crystal as relaxed in r²SCAN", "program": "VASP 6.6.1", "settings": {"functional": "TASK"}, "run_in": "TASK", "in_general": "Each meta-GGA is self-consistent on the ground state's structure and magnetic order, without spin–orbit coupling. Against measured gaps, our mean signed errors for s–p semiconductors and for insulators over 4.5 eV were: TASK +0.1 and −0.5 eV, mTASK +0.4 and +0.5, LAK −0.2 and −2.4, HLE17 −0.3 and −1.7, and r²SCAN −0.6 and −2.5. All were low for oxides with empty d shells, and TASK averaged −0.7 in oxides and fluorides. VASP gives the levels, and our own scripts find the band edges. Any check in GPAW calls Libxc through a wrapper of our own for LAK and HLE17, and makes some of its PAW files afresh."}, "values": {"band_gap_in_TASK_in_eV": 2.42, "excess_of_the_least_direct_gap_over_the_band_gap_in_TASK_in_eV": 0.03}, "structure": {"cell": {"a": 5.575, "b": 5.639, "c": 15.579}, "sites": [["Ag", "4c", 0.2414, 0.25, 0], ["Ag", "4d", 0.2377, 0.2201, 0.25], ["Nb", "8e", 0.2565, 0.7182, 0.125], ["O", "4c", 0.8088, 0.25, 0], ["O", "4d", 0.3052, 0.7714, 0.25], ["O", "8e", 0.0415, 0.034, 0.6398], ["O", "8e", 0.461, 0.0413, 0.1102]], "relaxed_in": "r²SCAN", "starting_structure": "a measured one from the Crystallography Open Database"}, "notes_on_the_results": {"notes": ["Band gap in TASK, by VASP, on the structure that r²SCAN gave: 2.42 eV, indirect, from a point near k = (0.5, 0.13, 0) to the zone-boundary point k = (0.5, 0.5, 0). The least direct gap is 2.45 eV, at a point near k = (0.5, 0.47, 0). Here k is in the reciprocal axes of the conventional cell.", "Band gap in r²SCAN itself, by our DFT code in the ground state: 2.09 eV, indirect, from a point near k = (0.45, 0.15, 0) to a point near k = (0.5, 0.48, 0)."]}, "run_times": {"this_calculation": ["VASP, TASK ground state and band-edge search (40 atoms, 18 k-points): 52 min on 16 vCPUs (AMD EPYC)."]}}